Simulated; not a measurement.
{"fragment": "CH2CCH", "formula": "C3H3", "face": "Rh(211)", "about": "Part of a network of reactions for the thermal atomic layer deposition of Rh on itself. The slab was cut from the crystal at rev-vdW-DF2's lattice (a = 3.811 Å), and is 8.4 Å thick, with its lowest 50% of atoms held. It has (111) terraces three atoms wide, between (100) steps. In rev-vdW-DF2's tests of this slab with Cl, CO and an adatom, a finer k-mesh than the energies' moved an energy of adsorption by up to 0.02 eV (1.3%), a wider cell (where the site was the same) by 0.006 eV (0.4%), and more held layers by 0.03 eV (1.7%), where the percentages are of those energies' mean size. The clean slab has no moment in rev-vdW-DF2, but r²SCAN+rVV10 has a magnetic state that is 2 meV an atom lower, which isn't used.", "method": "Plane-wave PAW DFT. rev-vdW-DF2 made the structures and vibrations, from starts that learned potentials proposed, and r²SCAN+rVV10, optB88-vdW and RPBE are single points on those structures. optB88-vdW is close kin to rev-vdW-DF2, so their agreement shows little, and RPBE has no dispersion, so it binds large fragments too weakly. A star marks what is adsorbed. Each fragment is alone in its cell on a clean face, where a film that grows is crowded and rough. Energies are electronic, with no zero-point energy unless they say so. The slab is Rh72, with its lowest 36 atoms held, in a cell of 1.07 nm² by 25 Å, with a dipole correction. Its k-mesh is 2×2 shifted for structures and 3×3 for energies, which are extrapolated from a Gaussian smearing of 0.2 eV. Each energy had a search for lower electronic states. rev-vdW-DF2's also tested for a magnet, and the other methods have spin only where it found one. Free molecules and solids were relaxed in rev-vdW-DF2 too, in cells and meshes of their own, and each method has one cutoff for them and the slab. Atoms count as bonded within 1.22 times the sum of their covalent radii plus 0.1 Å, and hollows of different stacking aren't told apart. Wavenumbers are with the slab held still, so by the reduced mass the stretch of a bond to one of its atoms is too low, by up to about half where that atom is much the lighter.", "search": "The learned potential PET-MAD relaxed 112 starts, which were made by docking it at random sites. It then tried 64 changes to the lowest. Another learned potential relaxed 144 more starts. DFT relaxed 5 of the proposed structures.", "known_errors": ["Against 9 binding energies of H, O and small molecules on Ru, Rh and Ir, derived from measurements, the mean absolute error was 0.33 eV (29% of the mean size) in rev-vdW-DF2, 0.49 (43%) in r²SCAN+rVV10, 0.33 (29%) in optB88-vdW and 0.29 (25%) in RPBE. In rev-vdW-DF2, all of them were too strong. RPBE's error is mostly that of NH₃ and two alkanes, which it binds too weakly or not at all. In rev-vdW-DF2, 7 differences between them of over 0.2 eV (0.61 on average) were 25% off, and 100% had the right sign. So rev-vdW-DF2 missed our pass mark (0.2 eV and 25%, with differences under 50% off and 85% right in sign). Trends between faces are barely tested. No measured case had a halogen, a precursor or a large ligand, or was on Mo or a compound.", "A random 75 early fragments were searched again, about three times as hard and from another seed. In rev-vdW-DF2 that found a state over 0.1 eV lower (3% of a mean formation energy) in 6 of them, by at most 0.8 eV. The larger ones among them had had about 50 to 65 starts on PET-MAD, where later ones have 112."], "formation_energy_eV": {"reaction": "3 CH4(g) → CH2CCH* + 4.5 H2(g)", "rev-vdW-DF2": 2.27, "r²SCAN+rVV10": 2.41, "optB88-vdW": 2.39, "RPBE": 3.57, "range": "1.30 eV, 49% of their mean size (0.14 eV without RPBE)", "signs": "agree"}, "in_rev-vdW-DF2": {"bonded": "C to 2 Rh; C to 3 Rh; C to 1 Rh", "bonds_to_the_slab_Å": {"C1–Rh(s)": [2.02, 2.02], "C3–Rh(s)": [2.13, 2.13, 2.5], "C4–Rh(s)": [2.06]}, "own_bonds_Å": {"C1–H2": 1.1, "C1–C3": 1.43, "C3–C4": 1.47, "C4–H5": 1.1, "C4–H6": 1.1}, "bader_charge_e": -0.41, "bader_charges_e": {"C1": -0.24, "H2": 0.06, "C3": -0.19, "C4": -0.1, "H5": 0.03, "H6": 0.03}, "work_function_eV": {"clean": 5.15, "with_it": 4.83}, "d_band_centre_of_the_bonded_atoms_when_clean_eV": -1.76, "largest_move_of_a_slab_atom_Å": 0.14, "wavenumbers_cm-1": "132 238 322 375 385 499 592 633 717 925 940 971 1032 1196 1363 2930 2940 2996", "poses_and_their_eV_above_it_on_the_structures_mesh": [["C to 2 Rh; C to 3 Rh; C to 1 Rh", 0.0], ["C to 2 Rh (×2); C to 1 Rh", 0.02], ["C to 3 Rh; H to 1 Rh; C to 2 Rh; C to 1 Rh", 0.1], ["C to 2 Rh (×2); C to 1 Rh", 0.19], ["C to 2 Rh (×2); C to 1 Rh", 0.23]], "structure_Å": "C1 0.00 0.00 1.07; H2 -0.04 -0.04 2.17; C3 0.81 0.99 0.43; C4 1.62 1.98 1.15; H5 1.04 2.71 1.73; H6 2.45 1.56 1.73; Rh(s) -1.75 0.02 0.05; Rh(s) 0.37 -1.71 0.05; Rh(s) 1.81 0.12 -1.24; Rh(s) -0.24 1.80 -1.24; Rh(s) 2.22 2.73 -0.67"}, "run_times": ["a search for a fragment's poses with the learned potential PET-MAD (78 atoms): 501 s on 16 vCPUs (AMD EPYC).", "relaxations with a learned potential, and not DFT (78 atoms): 24 s on one shared H100.", "rev-vdW-DF2 relaxation of a slab, 6 runs (72 to 78 atoms): 34 to 168 s each on 16 vCPUs (AMD EPYC, Intel Xeon).", "rev-vdW-DF2 single point on a slab, with a search for lower electronic states, 4 runs (72 to 78 atoms): 25 to 1,023 s each on 16 vCPUs (AMD EPYC, Intel Xeon).", "r²SCAN+rVV10 single point on a slab, with a search for lower electronic states, 2 runs (72 to 78 atoms): 122 to 280 s each on 16 vCPUs (AMD EPYC, Intel Xeon).", "optB88-vdW single point on a slab, with a search for lower electronic states, 2 runs (72 to 78 atoms): 38 to 114 s each on 16 vCPUs (AMD EPYC, Intel Xeon).", "RPBE single point on a slab, with a search for lower electronic states, 2 runs (72 to 78 atoms): 29 to 41 s each on 16 vCPUs (AMD EPYC).", "rev-vdW-DF2 force constants of an adsorbate by finite differences in the DFT code (78 atoms): 715 s on 16 vCPUs (AMD EPYC)."]}